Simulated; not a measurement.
{"formula": "Zr2Ni", "space_group": "I4/mcm", "property": "the elastic constants, and the bulk, shear and Young's moduli", "method": {"name": "small strains, starting from the crystal as relaxed in r²SCAN+rVV10", "program": "our DFT code", "run_in": "r²SCAN+rVV10", "as_run": ["Our DFT code strained the relaxed crystal, in r²SCAN+rVV10."], "in_general": "The cell is strained slightly along each independent direction, its atoms are relaxed, and the elastic constants are read from the stresses, in the ground state's own method and magnetic order. The moduli are Hill's means for a dense polycrystal at 0 K. They say how a perfect crystal gives at first, and nothing of when it yields or breaks. Our DFT code, VASP or ABINIT gives the forces and stresses, and our own scripts fit the constants to them. Outside our DFT code they also relax the atoms, and they correct VASP's stress for its cutoff."}, "notes": ["Our DFT code strained the relaxed crystal, in r²SCAN+rVV10."], "caution": "Some of these results are doubtful; see the notes after them.", "structure": {"cell": {"a": 6.456, "c": 5.219}, "sites": [["Zr", "8h", 0.1642, 0.6642, 0], ["Ni", "4a", 0, 0, 0.25]], "relaxed_in": "r²SCAN+rVV10", "starting_structure": "a measured one from the Crystallography Open Database"}, "values": {"bulk_modulus_in_GPa": 126, "shear_modulus_in_GPa": 19, "Young's_modulus_in_GPa": 53}, "notes_on_the_results": {"notes": ["Elastic constants in GPa (atoms relaxed under strains of about 2%, x along a and y in the plane of a and b): C₁₁ = 170, C₁₂ = 138, C₁₃ = 90.6, C₃₃ = 165, C₄₄ = 25.4, C₆₆ = 5.0.", "A polycrystal, by Hill's mean: bulk modulus 126 GPa, shear modulus 18.6 GPa, Young's modulus 53.1 GPa, Poisson's ratio 0.43. The crystal is so anisotropic that the mean is only a rough guide, since Reuss's and Voigt's bounds put the shear modulus between 13.7 and 23.5 GPa."]}, "run_times": {"this_calculation": ["Our DFT code, r²SCAN+rVV10 relaxation in a fixed cell for the elastic constants, 4 runs (6 atoms, 13×13×13 k-mesh): from 79 s (4 steps) to 2.5 min (5 steps) on 16 vCPUs (AMD EPYC), summing to 7.6 min."]}}